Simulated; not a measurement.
{"formula": "ZnO", "space_group": "P6_3mc", "property": "point defect", "of": {"defect": "As on O's site"}, "method": {"name": "r²SCAN supercell at one k-point, searched from several starting structures in PBEsol, relaxed in VASP, given its energies by single points in our DFT code, corrected for its size, and set against HSE06's band edges, with VASP's changes of energy in a larger supercell of 140 atoms", "program": "VASP 6.6.1 for the supercells' structures, with our DFT code for their energies, our DFT code for the band edges and the permittivity, and pydefect 0.10.1 for the correction", "known_error": "This sort of defect wasn't checked systematically, but donors' levels deeper than 0.1 eV were 0.4 eV from measured ones on average, and anion vacancies' 0.6 eV; formation energies were 0.5 eV off for Schottky and Frenkel pairs, nearly all in halides, and a like calculation of neutral oxygen vacancies was 0.8 eV off; those tests had no larger supercell. All those tests but the oxygen vacancies' had VASP's energies for the supercells, and not our DFT code's. The cells weren't relaxed again in our DFT code, which would usually change the energies only slightly. A capture's relaxation and emission peak are more sensitive to that."}, "notes": ["Charges from +3 to −1 were calculated, in a supercell of 72 atoms whose images lie 9.7 Å apart. There, at one mean-value k-point, away from Γ, VASP relaxed 26 defect structures with PBEsol, and then, with r²SCAN, the best at each charge that the defect held. A relaxation stops, often at its first step in the second functional, once it is predicted to gain under 4 meV more in the first or 8 meV in the second, and that gain is counted. One that runs out of steps may have up to 50 meV left. The size correction (after Kumagai and Oba) uses a static permittivity of 8.8 to 9.7 by axis.", "The remaining notes are on the crystal's structure and ground state.", "The gap of an oxide of Zn, Cd, In or tetravalent Sn in r²SCAN is often half the real one."], "caution": "Some of these results are doubtful; see the notes after them.", "structure": {"cell": {"a": 3.235, "c": 5.212}, "sites": [["Zn", "2b", "1/3", "2/3", 0], ["O", "2b", "1/3", "2/3", 0.3795]], "relaxed_in": "r²SCAN", "starting_structure": "a measured one from the Crystallography Open Database"}, "values": {"host_band_gap_eV": 2.53, "stable_charges": [3, 1, 0, -1], "transition_levels": [{"charges": "+3/+1", "above_valence_band_eV": 0.97, "below_conduction_band_eV": 1.55}, {"charges": "+1/0", "above_valence_band_eV": 1.44, "below_conduction_band_eV": 1.09}, {"charges": "0/-1", "above_valence_band_eV": 2.02, "below_conduction_band_eV": 0.51}], "formation_energy_with_fermi_level_at_valence_band_top_eV": {"+3": -0.66, "+2": 0.45, "+1": 1.29, "0": 2.73, "-1": 4.74}, "formation_energy_with_fermi_level_in_mid_gap_eV": 2.55, "growth_for_these_energies": {"favours_the_defect": "most", "chemical_potentials_from_elements_at_0_K_eV": {"As": -0.23, "O": -3.06}, "in_equilibrium_with": ["solid Zn₃As₂ from the Materials Project", "solid ZnAs₂ from the Materials Project"]}, "unpaired_electrons": {"+3": 0, "+1": 2, "0": 1, "-1": 0}}, "measured": ["Measured on ZnO (P63mc): defect level above the valence band 164 meV (for As, As-related acceptor, deeper of two, photoluminescence).", "Measured on ZnO (P63mc): defect level above the valence band 180 meV (for As, acceptor, from temperature dependence of photoluminescence).", "Measured on ZnO (P63mc): defect level above the valence band 119 meV, or 0.119 eV (for As, acceptor activation energy).", "Measured on ZnO (P63mc): defect level above the valence band 115 meV (for As, As-related acceptor, shallower of two, photoluminescence).", "Measured on ZnO (P63mc): defect level above the valence band 180 meV (for As, acceptor, activation energy from temperature dependence of photoluminescence)."], "ground_state": {"method": "r²SCAN", "program": "our DFT code", "energy_above_hull_meV_per_atom": 0, "magnetic_order": "none"}, "notes_on_the_results": {"notes": ["Aligned by the mean electrostatic potential, HSE06's valence-band top lies 0.92 eV below r²SCAN's, and its conduction-band bottom 0.38 eV above r²SCAN's, whose gap is 1.23 eV with the supercell's settings. Unless it is said below, a deep level stays put while those edges move, so its depth changes by that edge's shift.", "The formation energies and levels are from single points in our DFT code with r²SCAN, at the same k-point, on the structures that VASP relaxed: the perfect cell's and the defect's at charges of +3, +2, +1, 0 and −1. The elements' energies are our DFT code's too, as the chemical potentials are. The structures, the spins, the orbitals that decide which states count, the changes in the larger supercell and the relaxation that follows a capture are VASP's. So are r²SCAN's own gap and band edges above.", "With r²SCAN, VASP also relaxed the states that are stable or nearly so in a larger supercell, of 140 atoms whose images lie 12.4 Å apart, and corrected them likewise. That changed their energies by +0.24 eV at +3, −0.12 eV at +2, −0.09 eV at +1, −0.10 eV at 0 and −0.34 eV at −1. The results include those changes, while the structures, the relaxation that follows a capture and any other state's energy are the first cell's. Counting from the valence-band top, the first cell alone gave (+3/+1) at 1.14 eV; (+1/0) at 1.45 eV; (0/−1) at 2.26 eV. A still larger cell might move (+3/+1) and (0/−1) by up to as much again, either way.", "The level (+3/+1) takes more than one electron at once (negative U), and there the charge +2 lies 0.13 eV higher.", "At a charge of −1, it has 4 Zn at 2.25 to 2.28 Å, where O had 4 Zn at 1.97 Å. At a charge of 0, with one unpaired electron and 38% of the atoms' spin on one As, it has 4 Zn at 2.29 to 2.34 Å, where O had 4 Zn at 1.97 Å. At a charge of +1, with two unpaired electrons and 39% of the atoms' spin on one As, it has 4 Zn at 2.32 to 2.40 Å, where O had 4 Zn at 1.97 Å. At a charge of +3, it has 2 O at 1.83 Å, where O had 4 Zn at 1.97 Å (of which 4 Zn are now 2.32 to 3.46 Å away), and lies 1.3 Å off the site, and one Zn atom has moved 1.3 Å away from the defect's site.", "No figures are given for its capture of a hole at a charge of −1, since the larger supercell changed the energies of the two charges very unequally, but the atoms' relaxation between them was calculated only in the smaller one.", "O₂ is taken as no richer than at 1000 K and 1 bar, and all else is at 0 K. With the Fermi level less than 0.22 eV above the valence-band top its energy is below zero, so it would form until it had pushed the Fermi level back.", "The size correction reaches 2.0 eV in the first supercell, so the energy at a charge of +3 is less sure. Each charge's spin was chosen at a k-point that splits degenerate levels, and in PBEsol unless another came close there, so a higher one may be the true one. Only the nearest neighbours are listed, so longer bonds may be left out. HSE06 often makes so wide a gap too narrow, by a few tenths of an eV or, in the widest, by over 2 eV, so levels may lie further from one edge or both than is given, and one just inside the true gap may be missed. The edges' error also passes into the formation energies of charged states, and of those with a shallow or localised carrier.", "The functionals r²SCAN, HSE06 and DD-RSH-CAM agree that this defect can turn positive (a donor level) or negative (an acceptor level), and that it is stable at a charge of +3, +1, 0 and −1. A level counts here however deep it is, and needn't dope the crystal. Further charges may be stable in HSE06 and DD-RSH-CAM. Of the levels that can be compared, (+3/+1) differs most: r²SCAN, HSE06 and DD-RSH-CAM put it 38%, 44% and 56% of the way up their gaps, and differ by 18% of the gap. These results aren't independent: each hybrid starts from r²SCAN's structures and spins and tries no other charge, and r²SCAN takes HSE06's band edges. The programs differ too, since r²SCAN's energies are our DFT code's and a hybrid's are VASP's, which can account for part of any disagreement. In r²SCAN, the two programs put this defect's levels up to 0.08 eV apart, or 3.0% of the gap."]}, "run_times": {"this_property": ["Our DFT code, r²SCAN single point, 7 runs: from 4 s (4 atoms, 245 k-points) to 44 s (72 atoms, 1 k-point, spin-polarised, charged cell) on 4 vCPUs (Intel Xeon), summing to 2.8 min.", "Our DFT code, HSE06 single point with band energies (4 atoms, 405 k-points, bands at 1 k-point): 16 s on 16 vCPUs (AMD EPYC).", "Our DFT code, r²SCAN single point with band energies (4 atoms, 486 k-points, bands at 4 k-points): 6 s on 4 vCPUs (Intel Xeon Platinum 8488C).", "Our DFT code, r²SCAN DFPT Γ-point phonons, permittivity and Born charges with their ground state (4 atoms, 600 k-points, further k-points of its own for the field's response): 44 s on 4 vCPUs (Intel Xeon).", "pydefect, finite-size charge corrections, 33 runs: 2 to 3 s each on 4 vCPUs, summing to 67 s.", "Its runs, timed or not, include those on the perfect crystal, and any on an element, but not those behind its hull of competing phases."]}}